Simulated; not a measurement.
{"material": "amorphous GeO₂", "defect": "interstitial O", "method": "These results are calculated by density functional theory, in the hybrid HSE06 unless a key names another functional. The film is modelled by 6 periodic cells, with no surface, which were chosen from 11 for a low energy and a wide gap. First the learned potential PET-MAD-S 1.6 quenched them from the melt at about 60 K/ps, with springs to keep hot anions from pairing. r²SCAN then aged each by keeping whichever of over 100 local disturbances lowered it, and r²SCAN+rVV10 relaxed it to zero stress. Plain r²SCAN then relaxed its atoms once more. Each site is a random hollow of a cell. The film only relaxes about the defect, and isn't melted or annealed with it. The search can move the defect by a bond or more, and to another place at each charge. Our plane-wave PAW DFT code relaxed each charge at fixed volume and spin, first in r²SCAN (500 eV) from distorted starts and from the neighbouring charges' structures, and then in HSE06 (450 eV) from the best of those, at the k-point (¼, ¼, ¼), with Γ too for the band edges. Spin–orbit coupling and zero-point motion are left out. Charged cells have Kumagai and Oba's correction, and vertical levels that of Gake et al., both in our own code, with the film's dielectric constants from perturbation theory in r²SCAN, at Γ in one to three of its cells.", "known_error": "In our tests, mostly on vacancies, H and main-group guests in oxides and nitrides, a site's thermodynamic level in HSE06 moved by 0.05 eV in VASP at the same structures (root mean square), by 0.2 in a cell four times as large, and by 0.2 with 60% more starts, which moved a mean of six sites by 0.1. Most hardly moved, and a few by 1 eV or more. Those starts moved HSE06's vertical levels by 0.4 eV, and formation energies in both HSE06 and r²SCAN by 0.2, apart from two sites in Si₃N₄. Where we compared them, HSE06's gaps of such cells lay from about 1.5 eV under measured ones (SiO₂ and AlN) to about 1 over (Nb₂O₅), so whether a level near an edge is in a real film's gap isn't settled.", "check_against_measurements": "In HSE06, eleven vertical levels in amorphous oxides were 0.9 eV from measured absorption, photoemission and detrapping energies (root mean square), which misses our bar of 0.6, though an absorption also has the attraction that these leave out. The error in a change was 1.2 eV, against 2.1 for predicting none. HSE06's thermodynamic levels in two silicate glasses failed against redox potentials in melts: under 80% of pairs were in order, and changes were worse than predicting none. A melt compensates each charge and these cells don't, and the errors follow the defect's charge, by about 1 eV for each unit.", "definitions": "A level is the Fermi level at which two relaxed charges are equal in energy, whatever barrier lies between them. A vertical level keeps the atoms of its first charge, and has no attraction between electron and hole. Each method's edges are its own highest filled and lowest empty levels of the same cell with nothing added. They can be tail states, and they and the film's own traps can lie on the miscoordinated atoms that a fast quench leaves. U is the level at which a charge gains an electron less that at which it loses one. It is given only at sites where every carrier is on or beside the defect, so its mean needn't be the difference of the mean levels. A carrier counts as spread if under about half of it lies in a sphere of 15 atoms' volume. So small a cell can't hold a shallow, hydrogen-like state. A state with no unpaired electron is spin-restricted. Each method has its own state of each charge, which is the lowest that it found, except that one with a spread carrier has to be 0.7 eV lower to count, and one with a carrier trapped elsewhere 0.5 eV. Charges that weren't tried can be lower, as the film itself can trap further carriers. A bond is any contact within 0.45 Å of the covalent radii's sum that no third atom bridges at over 80°. Formation energies have the Fermi level at the method's own valence edge, and exchange atoms with O₂ molecules. They leave out what the glass itself gained, where undoing the defect shows a gain.", "charges_tried": ["+1", "0", "−1", "−2"], "sites": 6, "levels": [{"charges": "+1/0", "above_valence_edge_in_hse06_ev": {"mean": 1.59, "standard_deviation": 0.13, "sites": 6}, "below_conduction_edge_in_hse06_ev": {"mean": 3.64, "standard_deviation": 0.16, "sites": 6}, "above_valence_edge_by_site_in_hse06_ev": [1.6, 1.66, 1.45, 1.79, 1.46, 1.58], "above_valence_edge_in_r2scan_ev": {"mean": 0.72, "standard_deviation": 0.11, "sites": 6}}, {"charges": "0/−1", "above_valence_edge_in_hse06_ev": {"mean": 3.71, "standard_deviation": 0.29, "sites": 6}, "below_conduction_edge_in_hse06_ev": {"mean": 1.51, "standard_deviation": 0.3, "sites": 6}, "above_valence_edge_by_site_in_hse06_ev": [4.01, 3.41, 3.78, 3.58, 3.41, 4.08], "above_valence_edge_in_r2scan_ev": {"mean": 2.58, "standard_deviation": 0.29, "sites": 6}}, {"charges": "−1/−2", "above_valence_edge_in_hse06_ev": {"mean": 3.0, "standard_deviation": 0.34, "sites": 6}, "below_conduction_edge_in_hse06_ev": {"mean": 2.23, "standard_deviation": 0.29, "sites": 6}, "above_valence_edge_by_site_in_hse06_ev": [3.6, 2.84, 2.95, 2.76, 2.66, 3.18], "above_valence_edge_in_r2scan_ev": {"mean": 2.11, "standard_deviation": 0.28, "sites": 6}}, {"charges": "0/−2", "above_valence_edge_in_hse06_ev": {"mean": 3.35, "standard_deviation": 0.31, "sites": 6}, "below_conduction_edge_in_hse06_ev": {"mean": 1.87, "standard_deviation": 0.28, "sites": 6}, "above_valence_edge_by_site_in_hse06_ev": [3.8, 3.13, 3.36, 3.17, 3.03, 3.63], "above_valence_edge_in_r2scan_ev": {"mean": 2.34, "standard_deviation": 0.28, "sites": 6}}], "vertical_levels": [{"from_charge": "+1", "to_charge": "0", "above_valence_edge_in_hse06_ev": {"mean": 3.93, "standard_deviation": 0.8, "sites": 6}, "below_conduction_edge_in_hse06_ev": {"mean": 1.3, "standard_deviation": 0.85, "sites": 6}, "above_valence_edge_by_site_in_hse06_ev": [3.49, 3.87, 3.34, 5.49, 3.93, 3.45], "notes_on_hse06": ["At 1 of the 6 sites it lies within the conduction band."]}, {"from_charge": "0", "to_charge": "+1", "above_valence_edge_in_hse06_ev": {"mean": -0.13, "standard_deviation": 0.16, "sites": 3}, "below_conduction_edge_in_hse06_ev": {"mean": 5.36, "standard_deviation": 0.1, "sites": 3}, "above_valence_edge_by_site_in_hse06_ev": [0.01, null, null, -0.3, null, -0.09], "notes_on_hse06": ["At 3 of the 6 sites there is no value, as a carrier lay away from the defect, the orbital nearest the gap wasn't the defect's, the changed state wasn't found on it, or a calculation failed. The mean leaves such sites out.", "At 2 of the 6 sites it lies within the valence band."]}, {"from_charge": "−1", "to_charge": "0", "above_valence_edge_in_hse06_ev": {"mean": 0.51, "standard_deviation": 0.28, "sites": 5}, "below_conduction_edge_in_hse06_ev": {"mean": 4.72, "standard_deviation": 0.25, "sites": 5}, "above_valence_edge_by_site_in_hse06_ev": [0.6, 0.68, 0.44, 0.06, null, 0.77], "notes_on_hse06": ["At 1 of the 6 sites there is no value, as a carrier lay away from the defect, the orbital nearest the gap wasn't the defect's, the changed state wasn't found on it, or a calculation failed. The mean leaves such sites out."]}, {"from_charge": "−1", "to_charge": "−2", "above_valence_edge_in_hse06_ev": {"mean": 5.62, "standard_deviation": 0.9, "sites": 6}, "below_conduction_edge_in_hse06_ev": {"mean": -0.39, "standard_deviation": 0.86, "sites": 6}, "above_valence_edge_by_site_in_hse06_ev": [6.68, 5.34, 5.77, 4.69, 4.63, 6.61], "notes_on_hse06": ["At 4 of the 6 sites it lies within the conduction band."]}, {"from_charge": "−2", "to_charge": "−1", "above_valence_edge_in_hse06_ev": {"mean": 1.39, "standard_deviation": 0.23, "sites": 5}, "below_conduction_edge_in_hse06_ev": {"mean": 3.82, "standard_deviation": 0.12, "sites": 5}, "above_valence_edge_by_site_in_hse06_ev": [1.78, null, 1.33, 1.23, 1.26, 1.34], "notes_on_hse06": ["At 1 of the 6 sites there is no value, as a carrier lay away from the defect, the orbital nearest the gap wasn't the defect's, the changed state wasn't found on it, or a calculation failed. The mean leaves such sites out."]}], "u_by_charge_in_hse06_ev": {"0": {"mean": 2.12, "standard_deviation": 0.33, "sites": 6}, "−1": {"mean": -0.72, "standard_deviation": 0.19, "sites": 6}}, "states_in_hse06": [{"charge": "+1", "sites_by_where_its_carriers_lie": {"on or beside the defect": 6}, "sites_where_it_is_the_lowest_of_the_charges_tried_somewhere_in_the_gap": 6, "sites_by_unpaired_electrons": {"1": 6}, "sites_by_element_with_most_spin": {"O": 6}, "sites_with_a_new_bond_between_anions": {"O–O": 6}, "formation_energy_in_hse06_ev": {"mean": -0.43, "standard_deviation": 0.18, "sites": 6}, "formation_energy_in_r2scan_ev": {"mean": 0.34, "standard_deviation": 0.16, "sites": 6}}, {"charge": "0", "sites_by_where_its_carriers_lie": {"on or beside the defect": 6}, "sites_where_it_is_the_lowest_of_the_charges_tried_somewhere_in_the_gap": 6, "sites_by_unpaired_electrons": {"0": 6}, "sites_with_a_new_bond_between_anions": {"O–O": 6}, "formation_energy_in_hse06_ev": {"mean": 1.16, "standard_deviation": 0.15, "sites": 6}, "formation_energy_in_r2scan_ev": {"mean": 1.06, "standard_deviation": 0.14, "sites": 6}}, {"charge": "−1", "sites_by_where_its_carriers_lie": {"on or beside the defect": 6}, "sites_where_it_is_the_lowest_of_the_charges_tried_somewhere_in_the_gap": 0, "sites_by_unpaired_electrons": {"1": 6}, "sites_by_element_with_most_spin": {"O": 6}, "formation_energy_in_hse06_ev": {"mean": 4.87, "standard_deviation": 0.2, "sites": 6}, "formation_energy_in_r2scan_ev": {"mean": 3.63, "standard_deviation": 0.21, "sites": 6}}, {"charge": "−2", "sites_where_it_is_the_lowest_of_the_charges_tried_somewhere_in_the_gap": 6, "sites_by_unpaired_electrons": {"0": 6}, "formation_energy_in_hse06_ev": {"mean": 7.87, "standard_deviation": 0.52, "sites": 6}, "formation_energy_in_r2scan_ev": {"mean": 5.74, "standard_deviation": 0.49, "sites": 6}}], "film": {"cells": 6, "atoms_in_a_cell": {"Ge": 36, "O": 72}, "atoms_of_all_its_cells_by_number_of_bonds_in_r2scan": {"Ge": {"4": 215, "5": 1}, "O": {"2": 431, "3": 1}}, "density_in_r2scan_rvv10_g_per_cm3": 3.62, "static_dielectric_constant_in_r2scan": 5.36, "electronic_dielectric_constant_in_r2scan": 2.6, "gap_in_hse06_ev": 5.22, "gap_in_r2scan_ev": 3.94, "cells_found_to_trap_one_hole_stably_with_nothing_added_in_hse06": "6 of 6", "level_of_that_hole_above_valence_edge_in_hse06_ev": {"mean": 0.5, "standard_deviation": 0.11, "sites": 6}, "cells_found_to_trap_one_electron_stably_with_nothing_added_in_hse06": "1 of 6"}, "run_times": ["a batch of r²SCAN relaxations in our DFT code, 197 runs (108 to 109 atoms): 17 to 2,839 s each on 16 vCPUs (AMD EPYC, Intel Xeon).", "a batch of r²SCAN single points in our DFT code, 6 runs (108 atoms): 11 to 20 s each on 16 vCPUs (AMD EPYC).", "a batch of HSE06 relaxations in our DFT code, 51 runs (2 to 109 atoms): 22 to 1,147 s each on 16 vCPUs (AMD EPYC).", "a batch of HSE06 single points in our DFT code, 12 runs (108 to 109 atoms): 38 to 8,058 s each on 16 vCPUs (AMD EPYC)."]}